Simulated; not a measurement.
{"formula": "Ba3Cr2O6", "space_group": "R-3c", "property": "Bader charges", "method": {"name": "r²SCAN+U (U = 1 eV on Cr), with Bader's analysis of the density", "program": "our DFT code", "known_error": "In our tests on over 100 crystals, our DFT code's and VASP's mean charges of an element differed by 0.01 e in the median, and by about 0.3 e at most, in perchlorates, where our DFT code's match a calculation with all the electrons."}, "notes": ["A Bader charge is not an oxidation state: in a salt it's usually smaller, and in an alloy it also counts how the atoms share the space.", "Our own script averages the atoms' charges, and gives any maximum of the density on a bond between two like atoms of a non-metal or metalloid to those atoms.", "The remaining notes are on the crystal's structure and ground state.", "In our tests on oxides, the gap in r²SCAN with a U missed measured ones by 0.5 eV on average, and was about as often too wide as too narrow.", "r²SCAN+U can choose the wrong magnetic order, or give one to a crystal that really has none."], "values": {"mean_charges_e": {"Ba": 1.53, "Cr": 1.77, "O": -1.36}, "mean_basin_volumes_Å3": {"Ba": 22.2, "Cr": 8.4, "O": 13.2}}, "structure": {"cell": {"a": 10.179, "c": 10.856}, "sites": [["Ba", "18e", 0.3667, 0, 0.25], ["Cr", "6a", 0, 0, 0.25], ["Cr", "6b", 0, 0, 0], ["O", "36f", 0.0297, 0.1625, 0.3798]], "relaxed_in": "r²SCAN+U (U = 1 eV on Cr)", "starting_structure": "a guess, made by putting other elements into another crystal's structure, and relaxing or resizing it with learned potentials"}, "ground_state": {"method": "r²SCAN+U", "program": "our DFT code", "energy_above_hull_meV_per_atom": 0, "magnetic_order": "ferrimagnetic"}, "run_times": {"this_property": ["Our DFT code, r²SCAN+U single point with Bader charges (22 atoms, 128 k-points, spin-polarised): 27 s on 16 vCPUs (AMD EPYC)."]}}